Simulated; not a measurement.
{"formula": "CsKSiOS2", "space_group": "P-1", "property": "band gap", "method": {"name": "HSE06, without phonons or spin–orbit coupling, but for the values that name the coupling", "program": "dft", "known_error": "In our tests on crystals other than halides to which it gave 4 to 6 eV, HSE06 missed 14 measured band gaps by 0.4 eV on average, nearly always too narrow, and 28 edges of absorption by as much, either way."}, "notes": ["Coordinates of k are in the reciprocal axes of the conventional cell."], "caution": "The crystal's structure or ground state is in some doubt; see the notes after the results.", "values": {"band_gap_eV": 4.51, "gap_type": "indirect", "valence_top_at": "zone-boundary point k = (0, 0.5, 0)", "conduction_bottom_at": "Γ", "least_direct_gap_eV": 4.74, "least_direct_gap_at": "Γ", "band_gap_with_spin_orbit_eV": 4.51}, "structure": {"cell": {"a": 7.028, "b": 6.656, "c": 7.289, "alpha": 78.65, "beta": 75.6, "gamma": 75.59}, "sites": [["Cs", "2i", 0.1088, 0.1972, 0.1744], ["K", "2i", 0.347, 0.5951, 0.3136], ["Si", "2i", 0.3722, 0.02, 0.6483], ["O", "2i", 0.398, 0.9181, 0.4441], ["S", "2i", 0.1451, 0.2863, 0.6682], ["S", "2i", 0.3742, 0.7899, 0.8842]], "relaxed_in": "r²SCAN+rVV10", "starting_structure": "a calculated one from the Open Quantum Materials Database"}, "ground_state": {"method": "r²SCAN+rVV10", "program": "dft", "energy_above_hull_meV_per_atom": 32, "band_gap_eV": 3.87, "magnetic_order": "none"}, "notes_on_the_results": {"notes": ["Spin–orbit coupling doesn't change the gap in r²SCAN on this structure, and so is taken not to change HSE06's.", "The remaining notes are on the crystal's structure and ground state.", "The crystal's relaxation moved far from the starting structure."]}, "run_times": {"this_property": ["HSE06 single point with band energies (12 atoms, 3×3×3 k-mesh, bands at 8 k-points): 18 s on 16 vCPUs (Intel Xeon).", "r²SCAN single point (12 atoms, 36 k-points): 11 s on 4 vCPUs (Intel Xeon).", "r²SCAN single point (12 atoms, 144 k-points): 5 s on 16 vCPUs (AMD EPYC).", "r²SCAN single point with band energies, 2 runs (12 atoms, 36 k-points): 5 s (bands at 36 k-points) and 7 s (bands at 145 k-points) on 16 vCPUs (Intel Xeon).", "r²SCAN+SOC single point with band energies (12 atoms, 36 k-points, with a search for the band edges over many further k-points): 18 s on 16 vCPUs (Intel Xeon).", "Together these used 15 vCPU-minutes.", "Of these, the runs added for a study of the band edges with spin–orbit coupling (methods run: r²SCAN, r²SCAN+SOC) used 10 vCPU-minutes.", "A calculation may also rest on runs that weren't added for it."]}}